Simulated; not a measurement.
{"formula": "C9H4N2O4Pb", "space_group": "P2_1/c", "property": "effective masses", "method": {"name": "r²SCAN+rVV10 without spin–orbit coupling or phonons, as the bare bands' conductivity masses, averaged over each edge's carriers at 300 K", "program": "The DFT code and BoltzTraP2 26.3.1"}, "notes": ["The layers lie in the bc plane.", "A carrier's mass is the harmonic mean over directions.", "The distance to the next band is the least at one k-point, among the states within 0.1 eV of the edge.", "Spin–orbit coupling on its heavy atoms can change the masses markedly.", "Values are capped at 50 mₑ. A heavier mass is only rough, and the interpolation's noise can make it far too light.", "Coordinates of k are in the reciprocal axes of the conventional cell.", "The remaining notes are on the crystal's structure and ground state.", "The gap in r²SCAN+rVV10 is typically 20 to 30% too narrow, by our tests."], "caution": "Some of these results are doubtful; see the notes after them.", "values": {"electron_mass_mₑ": 11, "electron_masses_by_direction_mₑ": {"along c": 5.3, "along b": 12, "normal to the bc plane": "over 50"}, "electron_mass_within_layers_mₑ": 7.4, "electron_density_of_states_mass_mₑ": 12, "effective_density_of_conduction_states_at_300_K_per_cm3": 1.1e+21, "conduction_bottom_at": "near k = (0.47, 0.25, −0.01)", "distance_to_the_next_conduction_band_eV": 0.0, "hole_mass_mₑ": 3.5, "hole_masses_by_direction_mₑ": {"along c": 1.2, "along b": "over 50", "normal to the bc plane": "over 50"}, "hole_mass_within_layers_mₑ": 2.3, "hole_density_of_states_mass_mₑ": 9.2, "effective_density_of_valence_states_at_300_K_per_cm3": 7e+20, "valence_top_at": "Γ", "distance_to_the_next_valence_band_eV": 0.0}, "structure": {"cell": {"a": 13.052, "b": 9.532, "c": 6.658, "beta": 100.77}, "sites": [["Pb", "4e", 0.1232, 0.1303, 0.1776], ["C", "4e", 0.1018, 0.0239, 0.6944], ["C", "4e", 0.171, 0.7202, 0.2277], ["C", "4e", 0.1912, 0.5773, 0.2378], ["C", "4e", 0.2562, 0.6893, 0.761], ["C", "4e", 0.2944, 0.5246, 0.2864], ["C", "4e", 0.3135, 0.1289, 0.8272], ["C", "4e", 0.3586, 0.742, 0.8006], ["C", "4e", 0.3615, 0.512, 0.799], ["C", "4e", 0.3793, 0.6153, 0.3159], ["O", "4e", 0.0401, 0.0286, 0.8203], ["O", "4e", 0.0923, 0.1003, 0.538], ["O", "4e", 0.2421, 0.1972, 0.8946], ["O", "4e", 0.3974, 0.1819, 0.8017], ["N", "4e", 0.2611, 0.5446, 0.7625], ["N", "4e", 0.4232, 0.6265, 0.8249], ["H", "4e", 0.0918, 0.7605, 0.1937], ["H", "4e", 0.3903, 0.0952, 0.3075], ["H", "4e", 0.4581, 0.5758, 0.3592], ["H", "4e", 0.5014, 0.6305, 0.8153]], "relaxed_in": "r²SCAN+rVV10", "starting_structure": "a measured one from the Crystallography Open Database"}, "ground_state": {"method": "r²SCAN+rVV10", "program": "dft", "energy_above_hull_meV_per_atom": 168, "magnetic_order": "none"}, "notes_on_the_results": {"notes": ["The conduction band comes within 0.02 eV of its bottom at Γ too.", "Electrons, whose edge lies at a point near k = (0.47, 0.25, −0.01): 5.35 mₑ along c, 12.2 along b and 69 normal to the bc plane, with a harmonic mean of 10.6. Within the layers the mass runs from 5.35 mₑ along c to 12.2 along b, with a harmonic mean of 7.44. Their band comes within 0.02 eV of that edge at Γ, where the gap counts as direct. Their density-of-states mass, with all bands and valleys, is 12.4 mₑ. At the edge's own wavevector, the next band lies 0.02 eV higher. Among the states within 0.1 eV of the edge, that vertical distance falls to zero.", "Holes, whose edge lies at Γ: 1.18 mₑ along c, 240 along b and 2900 normal to the bc plane, with a harmonic mean of 3.51. Within the layers the mass runs from 1.18 mₑ along c to 240 along b, with a harmonic mean of 2.34, or 2.30 with the heavier counted as 50. Their density-of-states mass, with all bands and valleys, is 9.18 mₑ. Two bands meet at the edge, to within 5 meV."], "on_the_method": {"known_error": "We have no test on bands as narrow as its electrons' and holes', whose masses depend strongly on the functional, and whose real carriers often hop as small polarons."}}, "run_times": {"this_property": ["r²SCAN+rVV10 single point with band energies, 6 runs (80 atoms, 16 k-points): from 10 s (bands at 1 k-point) to 2.0 min (bands at 320 k-points) on 16 vCPUs (AMD EPYC), summing to 6.2 min.", "BoltzTraP2, band interpolation and Boltzmann transport (80 atoms, 12 bands, 284 irreducible k-points): 4 s on 4 vCPUs (AMD EPYC).", "Together these used 1.7 vCPU-hours."]}}